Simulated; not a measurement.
{"formula": "Rh5Ga2Ge", "space_group": "Pbam", "property": "optical response and colour of a metal", "method": {"name": "r²SCAN", "program": "dft", "known_error": "In our tests on 21 metals, its reflectance near 633 nm missed the measured one by 4 percentage points in the median, but by 19 to 28 in copper, TiN and AuAl₂, and in an earlier test by 38 in VN."}, "notes": ["The spectrum is that of independent particles, without local fields or spin–orbit coupling. The free electrons' damping isn't calculated, but taken as 0.1 eV. The transitions between bands are smeared by 0.1 eV, and their lifetimes, which would smooth peaks and dips, are left out.", "A reflectance is a flat surface's at normal incidence, and the colour is that of its mirror reflection in daylight. They and ε are means over polarisations. The film is free-standing and has that mean ε, and the sunlight is AM1.5G. The sphere is far smaller than the wavelength, and a value for a range is a mean over photon energy.", "The lowest plasmon is taken as the first energy at which ε₁ rises through zero with an ε₂ under 2, or under 5 if that zero is sharp. The strongest peak of energy loss can lie far higher. Over 8 eV ε₁ often grazes zero, so the plasmon can be many eV wide, and another zero could have counted. Its energy hasn't been tested against measurement."], "structure": {"cell": {"a": 5.309, "b": 10.158, "c": 4.088}, "sites": [["Rh", "2a", 0, 0, 0], ["Rh", "4g", 0.1394, 0.2727, 0], ["Rh", "4h", 0.1648, 0.6081, 0.5], ["Ga", "4h", 0.1308, 0.8584, 0.5], ["Ge", "2c", 0, 0.5, 0]], "relaxed_in": "r²SCAN", "starting_structure": "a calculated one from the Alexandria database"}, "values": {"unscreened_plasma_energy_of_free_electrons_eV": 2.54, "least_unscreened_plasma_energy_over_polarisations_eV": 2.1, "polarisation_of_plasmon_and_onset": "along c", "lowest_plasmon_eV": 20.21, "interband_onset_eV": null, "reflectance_percent": {"450 nm": 59, "550 nm": 62, "633 nm": 61, "650 nm": 61}, "permittivity_at_633_nm": {"ε1": -0.53, "ε2": 33}, "interband_ε2": {"0.5 eV": 61, "0.75 eV": 64, "1 eV": 44, "1.25 eV": 37, "1.5 eV": 34, "2 eV": 32, "3 eV": 13, "5 eV": 7.6}, "plasmonic_quality_−ε1/ε2_at_633_nm": 0.02, "colour_CIELAB": {"L*": 83, "a*": -1, "b*": 3, "C*": 3}, "sunlight_absorbed_by_an_opaque_piece_percent": 39, "daylight_through_a_10_nm_film_percent": 16, "width_of_hyperbolic_range_eV": 0.0, "absorption_of_a_small_sphere_in_water_um2_per_um3": {"400 to 700 nm": 13, "700 to 1350 nm": 3.8}, "mean_interband_ε2_from_800_to_2500_nm": 47}, "ground_state": {"method": "r²SCAN", "program": "dft", "energy_above_hull_meV_per_atom": 0, "magnetic_order": "none"}, "notes_on_the_results": {"notes": ["The free electrons' plasma energy is 2.54 eV (2.3 along a, 2.1 along b and 3.1 along c). The plasmon is given for light polarised along c, where the crystal conducts best. That polarisation's ε₁ first rises through zero at 1.04 eV, but with an ε₂ of 32 that is too damped to count as a plasmon. The lowest zero that is sharp, or has little loss, is the plasmon at 20.21 eV.", "For light polarised along c, the ε₂ of the transitions between bands is already over 1 at 0.3 eV, the lowest energy that is looked at, so no onset is given. A clear window, in which it stays under 1 just above the plasmon, is looked for only where the plasmon lies under 5 eV.", "At 633 nm, by axis, ε is −0.19 + 27i along a, 0.59 + 33i along b and −2.0 + 38i along c. Depending on the polarisation, it reflects 58% along a, 61% along b and 64% along c, a contrast of 6 points.", "The absorption of a small sphere of it in water has no strong, clear peak between 0.5 and 5 eV, but rises to 51 μm² per μm³ by 5 eV. The sphere's plasmon needs ε₁ near −3.5 and a small ε₂.", "From 0.3 eV, the lowest energy that is looked at, to 1.70 eV, ε₁ is negative for one polarisation and positive for another, and that is the widest of several such stretches. But to count as hyperbolic it has to be larger in size than ε₂ in both, and no such range is 0.05 eV wide. Within that stretch it comes nearest at 1.40 eV, where ε is −7.0 + 35i along a, 12 + 43i along b and 13 + 31i along c."]}, "run_times": {"this_property": ["r²SCAN single point with independent-particle optics (16 atoms, 288 k-points, 144-point k-mesh for the optics, 247 bands, k·p interpolation between the k-points): 4.5 min on 4 vCPUs (Intel Xeon)."]}}